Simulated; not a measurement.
{"formula": "Ca2InBi5", "space_group": "Cmmm", "property": "orbital make-up of the electronic states", "method": {"name": "r²SCAN+rVV10, with Löwdin's projections of the states", "program": "our DFT code", "known_error": "In our tests on 61 crystals, our DFT code and VASP agreed within 0.05 eV on a centre and 1 point on a share nine times in ten, but another choice of orbitals often changes a share by 10 to 60% of itself, and typically moves a centre by 0.1 eV, or by 0.3 for an early metal's d and 0.7 for a metal's p."}, "notes": ["Our DFT code projects the states on free atoms' orbitals, made orthogonal by Löwdin's method, and our own script averages over energy, so counts and shares are approximate.", "A shell's centre is the mean energy of the middle 80% of its filled states, over all its element's atoms, and its marks are the means around their 10% and 90% points. Its count includes its share of the bonds, so a formally empty shell has one too.", "Energies are from the Fermi level, and states are counted down to −17 eV. A shell may have gaps between its marks, so its centre is a mean and needn't be a level. Weight in a distant band can pull a mark far out, and the centre too.", "Densities of states are of both spins, and are converged to about 5%, except beside narrow peaks and in dips. Those at the Fermi level are averaged over about 0.1 eV, so beside a steep edge they take in its tail.", "The rest of the states lies in shells that aren't named, such as most elements' outer s, or in no orbital, as between the atoms. Most metals' empty p shells aren't projected on, so their neighbours' counts and shares take in part of that weight.", "The empty d shell of Ca is projected on for the shares, and not for the counts.", "The d shell of Ca is wide enough to take in part of the neighbours' states, so its weight at the Fermi level can be too high.", "These states are calculated without spin–orbit coupling, which would split Bi 6p and In 5p."], "values": {"filled_shells": {"In 5s": {"electrons_per_atom": 1.5, "centre_eV": -4.96, "lower_mark_eV": -7.4, "upper_mark_eV": -1.0}, "In 5p": {"electrons_per_atom": 1.9, "centre_eV": null, "lower_mark_eV": null, "upper_mark_eV": -0.6}, "Bi 6s": {"electrons_per_atom": 1.9, "centre_eV": -10.96, "lower_mark_eV": -12.5, "upper_mark_eV": -6.3}, "Bi 6p": {"electrons_per_atom": 3.5, "centre_eV": -2.72, "lower_mark_eV": -5.8, "upper_mark_eV": -0.6}}, "states_at_the_fermi_level_per_eV_per_atom": 0.56, "mean_states_per_eV_per_atom_in_ranges_from_the_fermi_level": {"−1.5 to 0 eV": 0.49, "−0.3 to 0 eV": 0.52, "0 to 0.3 eV": 0.5, "0 to 1.5 eV": 0.48}, "shares_at_the_fermi_level_percent": {"Bi 6p": 66, "Ca 3d": 13, "In 5p": 8, "Bi 6s": 5, "In 5s": 4, "the rest": 4}, "states_at_the_fermi_level_per_eV_per_atom_of_its_element": {"Ca 3d": 0.29, "In 5s": 0.19, "In 5p": 0.36, "Bi 6s": 0.046, "Bi 6p": 0.59}}, "structure": {"cell": {"a": 10.222, "b": 9.231, "c": 4.987}, "sites": [["Ca", "4g", 0.2377, 0, 0], ["In", "2c", 0.5, 0, 0.5], ["Bi", "2d", 0, 0, 0.5], ["Bi", "4f", 0.25, 0.25, 0.5], ["Bi", "4i", 0, 0.2657, 0]], "relaxed_in": "r²SCAN+rVV10", "starting_structure": "a calculated one from the Alexandria database"}, "ground_state": {"method": "r²SCAN+rVV10", "program": "our DFT code", "energy_above_hull_meV_per_atom": 83, "magnetic_order": "none"}, "notes_on_the_results": {"notes": ["Part of In 5p lies far down, among the s bands, which pull its lower mark down to −11.5 eV, and can pull its centre too, which comes out at −3.68 eV, so neither is given as a value.", "Within 1.5 eV of the Fermi level the density of states, per eV and atom and averaged over about 0.1 eV, is highest (0.61) at +0.05 eV. Within 1.5 eV of the Fermi level it is lowest (0.36) at +0.30 eV."]}, "run_times": {"this_property": ["Our DFT code, r²SCAN+rVV10 single point with density of states, 2 runs (8 atoms, 175 k-points, 1,300-point k-mesh for the density of states): 21 to 22 s each on 16 vCPUs (AMD EPYC).", "Of these, the runs added for the analysis of the shells (methods run: r²SCAN+rVV10) used 5.6 vCPU-minutes.", "Of these, the runs added for the analysis of the Fermi level (methods run: r²SCAN+rVV10) used 5.9 vCPU-minutes.", "A calculation may also rest on runs that weren't added for it."]}}